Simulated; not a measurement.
{"formula": "Ca3GeO", "space_group": "Pm-3m", "property": "point defect", "of": {"defect": "interstitial H"}, "method": {"name": "r²SCAN supercell at one k-point, searched from several starting structures in PBEsol, corrected for its size, and set against HSE06's band edges", "program": "VASP 6.6.1, with our DFT code for the band edges and the permittivity, and pydefect 0.10.1 for the correction", "known_error": "Hydrogen's levels were 0.07 eV from measured ones on average in eight semiconductors; formation energies were 0.5 eV off for Schottky and Frenkel pairs, nearly all in halides, and a like calculation of neutral oxygen vacancies was 0.8 eV off."}, "notes": ["Charges from +1 to −1 were calculated, in a supercell of 50 atoms whose images lie 10.5 Å apart. There, at one mean-value k-point, away from Γ, VASP relaxed twelve defect structures with PBEsol, and then, with r²SCAN, the best at each charge that the defect held. A relaxation stops, often at its first step in the second functional, once it is predicted to gain under 4 meV more in the first or 8 meV in the second, and that gain is counted. One that runs out of steps may have up to 50 meV left. The size correction (after Kumagai and Oba) uses a static permittivity of 31, from our DFT code's perturbation theory with r²SCAN. That functional gives this crystal a direct gap of only 0.24 eV, so the permittivity is a rough one, from a coarse k-mesh that avoids the points of high symmetry.", "H₂ is taken as no richer than at 1000 K and 1 bar, and all else is at 0 K. Steam and hydrogen's other gaseous compounds are counted only as solids at 0 K, so in a crystal that hydrogen reduces easily the true formation energy is higher.", "Only its likeliest places were calculated, so a lower one may have been missed. Only the nearest neighbours are listed, so longer bonds may be left out.", "The remaining notes are on the crystal's structure and ground state.", "A measured crystal that otherwise matches it is reported with a distortion to a lower symmetry, which the calculated one lacks."], "caution": "Some of these results are doubtful; see the notes after them.", "structure": {"cell": {"a": 4.705}, "sites": [["Ca", "3c", 0, 0.5, 0.5], ["Ge", "1a", 0, 0, 0], ["O", "1b", 0.5, 0.5, 0.5]], "relaxed_in": "r²SCAN", "starting_structure": "a calculated one from the Materials Project"}, "values": {"host_band_gap_eV": 0.49, "stable_charges": [1, -1], "transition_levels": [{"charges": "+1/-1", "above_valence_band_eV": 0.35, "below_conduction_band_eV": 0.14}], "formation_energy_with_fermi_level_at_valence_band_top_eV": {"+1": 1.04, "0": 1.5, "-1": 1.74}, "formation_energy_with_fermi_level_in_mid_gap_eV": 1.28, "growth_for_these_energies": {"favours_the_defect": "most", "chemical_potentials_from_elements_at_0_K_eV": {"H": -0.71}, "in_equilibrium_with": ["H₂ gas at 1000 K and 1 bar"]}, "capture_of_a_carrier": {"charge_before": 0, "captures": "electron", "zero_phonon_line_eV": 0.24, "relaxation_energy_eV": 0.21, "mean_phonon_energy_meV": 24, "huang_rhys_factor": 9.1, "classical_barrier_to_nonradiative_capture_eV": 0.0, "emission_peak_if_radiative_eV": null, "emission_width_at_300_K_eV": null}}, "ground_state": {"method": "r²SCAN", "program": "our DFT code", "energy_above_hull_meV_per_atom": 0, "magnetic_order": "none"}, "notes_on_the_results": {"notes": ["Aligned by the mean electrostatic potential, HSE06's valence-band top lies 0.14 eV below r²SCAN's, and its conduction-band bottom 0.12 eV above r²SCAN's, whose gap is 0.23 eV with the supercell's settings. Unless it is said below, a deep level stays put while those edges move, so its depth changes by that edge's shift.", "The level (+1/−1) takes more than one electron at once (negative U), and there the charge 0 lies 0.11 eV higher.", "At a charge of +1, it has 1 Ge at 1.69 Å. At a charge of −1, it has 4 Ca at 2.23 to 2.27 Å and 2 Ge at 2.65 Å.", "At a charge of 0 the defect can capture an electron from the conduction-band bottom, which frees 0.24 eV. The atoms then move, by 2.3 amu^½ Å in mass-weighted distance, and give 0.21 eV to phonons, so the emission peaks at 0.03 eV. Of that relaxation, 0.07 eV is the correction for the cell's size, mostly for the ions' polarisation beyond it. The motion and its forces are only those within the cell. By the forces that set off that motion, the phonons' mean energy is 24 meV, and so the Huang–Rhys factor is 9.1. That makes the band 0.17 eV wide at half its height in the cold, and 0.26 eV at 300 K. The two states' parabolas cross 0.00 eV up, which is the classical barrier to capture without light. Any error in HSE06's gap passes into these energies. This capture is at the level (0/−1), 0.24 eV above the valence-band top and 0.24 eV below the conduction-band bottom. That isn't among the levels above, since the state at a charge of 0 misses being stable by 0.11 eV where it comes nearest. In that state, with one unpaired electron and 49% of the atoms' spin on two Ge and one H, it has 4 Ca at 2.33 Å and 2 Ge at 2.50 Å. Stiff modes rule the phonons' mean energy, so the Huang–Rhys factor is a lower bound. By these energies so much of what the capture frees goes to phonons that it would hardly give light, so its peak and width are only for information. In our tests in GaN, this method's emission peaks were 0.15 to 0.9 eV too low.", "Another form of this crystal is 2 meV per atom lower, so this one may be unstable to a distortion that this supercell can't hold.", "The remaining notes are on the crystal's structure and ground state.", "In r²SCAN, a gap as narrow as this crystal's is often half the real one, or less."]}, "run_times": {"this_property": ["Our DFT code, r²SCAN single point (5 atoms, 5×5×5 k-mesh): 4 s on 4 vCPUs (AMD EPYC).", "Our DFT code, HSE06 single point (5 atoms, 128 k-points): 9 s on 16 vCPUs (AMD EPYC).", "Our DFT code, HSE06 single point with band energies (5 atoms, 128 k-points, bands at 2 k-points): 20 s on 16 vCPUs (AMD EPYC).", "Our DFT code, r²SCAN single point with band energies (5 atoms, 256 k-points, bands at 4 k-points): 6 s on 4 vCPUs (AMD EPYC).", "Our DFT code, r²SCAN DFPT permittivity and Born charges with their ground state (5 atoms, 5×5×5 k-mesh): 36 s on 4 vCPUs (AMD EPYC).", "Our DFT code, r²SCAN DFPT Γ-point phonons with their ground state (5 atoms, 5×5×5 k-mesh): 2.2 min on 4 vCPUs (AMD EPYC).", "pydefect, finite-size charge corrections, 14 runs: 2 s each on 4 vCPUs (AMD EPYC), summing to 28 s.", "Its runs, timed or not, include those on the perfect crystal, and any on an element, but not those behind its hull of competing phases."]}}